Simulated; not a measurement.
{"material": "amorphous SiO₂/largely crystalline HfO₂ with an oxide layer of 75% Ho and 25% U", "family": "dipole layers between amorphous silica and largely crystalline hafnia", "design": {"dopant": "U", "codopant": "Ho", "share": 75}, "added_cations_1e14_per_cm2": {"Ho": 5.44, "U": 1.81}, "method": "Learned potentials made this structure. NEP89 quenched the two films, and PET-MAD relaxed them, and then, with every mass set to 25 u, melted the middle of the stack at 5000 K, held it at 3200 K for 4.5 ps, cooled it to 1400 K in 9 ps and then to 100 K, and relaxed it. r²SCAN in our DFT code at 500 eV (PAW, Γ point, dipole correction) then relaxed it for up to 12 steps, towards 0.12 eV/Å. Atoms tagged 0 stayed where the potentials put them, and those tagged 2 moved as one body. The undoped stacks' and crystalline oxides' values were calculated beforehand in our DFT code, with the same PAW files. A threshold shift is the vacuum step of a blank, which is the same stack with a layer of HfO₂, less this stack's. The learned potential is poor for open 4f shells, so it melted Y in place of Ho, and only the DFT relaxation tells the two apart. There Ho is trivalent, with its 4f electrons held in the core, so their levels are left out of the gap.", "check_against_measurements": "This method missed its check: for six elements, differences between mean shifts were 0.32 V off, where 0.25 was allowed and predicting no change gives 0.44. That supports a large change's direction, and not its size. The other quantities are unchecked. No measured shift was compared for Ho. No measured shift was compared for U.", "limits": "There is no silicon channel, gate metal or fixed charge, and the layer was put at the interface by hand. The potentials have no explicit long-range electrostatics. PET-MAD's energies favour large dipoles more than r²SCAN's do, so it probably exaggerates differences between layers. The slab's free faces can set its gap. The melt's height is fixed by an assumed volume for each oxide, which the added thickness mostly repeats.", "note": "This is one small glass. Its step scatters from glass to glass by 0.6 to 1.2 V, depending on the layer, so only the mean of many is a prediction. A state's shares are as our DFT code divides it among the atoms, and another division would give other shares.", "caution": "Some of these results are doubtful; see the notes after them.", "zero_of_the_shifts": "The blank only adds HfO₂ to HfO₂, which should shift nothing, yet its vacuum step lies 0.26 ± 0.05 V from that of the stack with no layer, for an unknown cause. So the zero of these shifts is unsure by about that much, and those from the blank were mostly more negative than the measured ones. This layer's mean shift is negative from the blank and positive from the stack with no layer, so the calculation doesn't show which way it moves a threshold.", "threshold_shift_of_all_cells_V": {"mean": -0.225, "standard_error": 0.073, "cells": 126, "mean_from_the_stack_with_no_layer": 0.042}, "r2SCAN": {"vacuum_step_hafnia_less_silica_eV": -0.282, "slab_gap_eV": 1.468, "highest_filled_state_shares": {"Si": 0.0, "O": 0.96, "Hf": 0.04, "Ho": 0.0, "U": 0.0}, "lowest_empty_state_shares": {"Si": 0.0, "O": 0.13, "Hf": 0.01, "Ho": 0.0, "U": 0.87}, "threshold_shift_V": -1.344, "largest_force_left_eV_per_angstrom": 0.177, "dopants": {"Ho": {"effective_coordination_number": 5.22, "oxygen_bond_angstrom": 2.277, "share_of_its_oxygens_on_Si": 0.5, "share_of_its_oxygens_on_Hf": 0.38}, "U": {"effective_coordination_number": 4.82, "oxygen_bond_angstrom": 2.054, "share_of_its_oxygens_on_Si": 0.18, "share_of_its_oxygens_on_Hf": 0.45}}, "Si_O_Si_bridges": 41, "oxygens_on_one_Si": 14, "O_O_bonds": 0}, "structure_from_the_learned_potentials": {"cell_angstrom": [10.5, 10.5, 30.0], "elements": "Si Si O O Si O O Si O Si Si Si O O O O Si Si O O O O Si O O O O O Si O Si O O O O O Si O Si O Si O O O O O O O O O Si O Si Si Si Si O Si O O O O O Si Si O O O O O O Si O O O O O O Hf O O O O O Hf O O Hf O Hf O O Hf O O O Hf Hf O Hf Hf O O Hf O O O O Hf Hf O Hf Hf Hf O O O O Hf O O O O O O O Hf O Hf Hf O O Hf O O O O Hf Hf Hf O Hf O O O O O Ho Ho O U Ho U O O O Ho O O Ho O O O Ho O O O", "tags": "10011110111001011101001010100101101010011100011111101000111000010011101011221221211222222111112112122221121222212121111222111111212221212121112211111111111111111111111", "positions_angstrom": [[7.726, 2.496, 11.608], [10.06, 7.42, 6.516], [2.42, 7.739, 7.655], [3.513, 8.389, 10.122], [8.3, 2.662, 14.698], [0.853, 3.534, 9.751], [4.868, 4.824, 12.689], [6.4, 3.985, 7.063], [5.692, 10.287, 10.878], [0.114, 9.024, 11.56], [2.017, 2.472, 16.314], [7.18, 6.887, 6.21], [9.618, 8.591, 7.568], [5.772, 5.921, 15.647], [2.889, 2.609, 8.579], [6.389, 0.254, 13.555], [0.97, 3.791, 11.382], [7.762, 4.763, 9.752], [6.654, 5.325, 6.12], [10.495, 5.026, 11.783], [2.307, 5.9, 5.859], [6.117, 7.909, 5.48], [5.364, 4.201, 11.254], [0.992, 3.598, 7.053], [4.154, 4.077, 10.224], [8.722, 7.001, 5.651], [9.926, 7.607, 11.468], [6.251, 1.048, 8.627], [8.091, 9.01, 7.933], [6.12, 2.826, 11.619], [3.432, 8.661, 8.505], [9.852, 9.896, 12.698], [1.692, 8.819, 12.07], [0.709, 1.144, 8.5], [6.382, 5.213, 10.51], [4.889, 4.062, 7.632], [9.338, 6.11, 11.485], [2.571, 5.163, 8.334], [4.986, 8.916, 6.105], [3.485, 6.925, 12.791], [1.54, 0.112, 9.445], [6.585, 8.476, 12.643], [0.806, 8.001, 5.612], [0.138, 6.085, 7.277], [6.625, 2.439, 6.482], [4.058, 9.593, 12.565], [7.907, 1.066, 10.885], [8.188, 5.892, 12.564], [9.071, 1.213, 15.052], [8.809, 5.958, 9.927], [3.299, 5.339, 13.033], [2.778, 10.134, 8.498], [5.697, 9.828, 12.457], [1.266, 2.675, 8.388], [3.678, 4.028, 8.699], [6.469, 0.862, 7.002], [2.35, 4.428, 12.093], [3.045, 9.411, 11.322], [8.415, 2.609, 13.049], [7.447, 4.266, 8.262], [7.717, 10.283, 6.946], [4.834, 8.659, 7.711], [3.55, 8.438, 5.418], [6.895, 0.254, 9.92], [1.484, 5.181, 7.108], [7.299, 7.582, 7.696], [0.663, 2.395, 12.073], [7.783, 9.492, 9.428], [9.057, 4.031, 15.249], [5.354, 0.035, 6.077], [2.48, 0.36, 10.793], [2.321, 7.546, 6.04], [5.055, 9.943, 19.234], [2.538, 2.649, 18.972], [3.611, 4.293, 24.531], [6.056, 7.788, 24.579], [10.194, 4.696, 19.674], [6.376, 6.036, 22.766], [7.493, 0.788, 23.046], [10.296, 6.196, 16.986], [3.655, 6.032, 22.57], [0.787, 7.115, 14.106], [2.459, 9.124, 18.53], [8.91, 9.535, 22.57], [7.494, 4.287, 23.052], [8.864, 7.788, 24.527], [3.61, 0.788, 24.522], [2.244, 7.785, 23.048], [6.051, 0.783, 24.571], [1.46, 4.318, 18.986], [5.543, 2.409, 19.283], [2.47, 6.054, 18.773], [8.962, 9.452, 20.449], [7.662, 4.512, 20.857], [8.858, 0.79, 24.523], [8.317, 1.435, 17.994], [0.812, 7.755, 17.958], [10.158, 6.035, 24.156], [10.117, 7.688, 19.698], [2.245, 4.287, 23.053], [4.909, 9.534, 24.15], [6.375, 2.538, 22.764], [1.13, 9.536, 22.768], [6.372, 4.405, 19.385], [6.867, 3.979, 17.484], [6.055, 4.283, 24.582], [1.72, 9.978, 14.699], [8.903, 2.541, 22.57], [4.907, 6.034, 24.158], [2.241, 0.788, 23.051], [3.654, 2.544, 22.572], [8.991, 6.057, 20.394], [7.496, 7.785, 23.052], [3.753, 2.61, 20.458], [1.126, 6.035, 22.761], [7.696, 9.328, 18.798], [7.627, 0.521, 20.827], [7.685, 7.773, 20.916], [6.765, 0.724, 18.975], [8.862, 4.293, 24.528], [3.658, 9.533, 22.566], [1.124, 2.536, 22.761], [2.886, 0.765, 20.914], [2.37, 7.716, 20.969], [2.38, 4.339, 20.889], [10.263, 9.095, 16.991], [9.985, 0.444, 17.656], [6.726, 2.742, 15.062], [10.157, 9.535, 24.157], [3.692, 6.115, 20.496], [0.806, 7.784, 24.578], [0.8, 0.788, 24.58], [4.906, 2.536, 24.157], [5.153, 6.022, 18.895], [0.805, 4.284, 24.578], [4.844, 4.379, 20.721], [3.614, 7.786, 24.52], [3.394, 9.386, 20.354], [10.156, 2.536, 24.155], [6.242, 7.907, 19.19], [5.817, 0.754, 17.065], [5.544, 2.67, 16.608], [6.38, 9.534, 22.758], [8.904, 6.038, 22.57], [7.657, 6.26, 18.774], [2.925, 5.327, 14.623], [4.22, 4.284, 17.054], [0.704, 5.02, 15.232], [8.116, 5.813, 16.55], [10.327, 0.006, 19.517], [2.38, 8.13, 14.328], [0.5, 1.148, 13.747], [4.178, 6.204, 16.824], [1.066, 1.34, 16.969], [8.399, 3.522, 10.568], [1.56, 3.934, 16.971], [6.484, 6.565, 13.56], [5.142, 8.017, 17.407], [7.853, 7.52, 15.048], [3.982, 10.02, 17.032], [0.363, 9.653, 10.064], [4.858, 7.828, 20.618], [1.46, 2.799, 14.814], [8.101, 9.51, 14.143], [2.294, 7.225, 16.472], [4.062, 8.687, 15.123], [3.545, 1.87, 16.321]]}, "structure_after_r2SCAN": {"cell_angstrom": [10.5, 10.5, 30.0], "elements": "Si Si O O Si O O Si O Si Si Si O O O O Si Si O O O O Si O O O O O Si O Si O O O O O Si O Si O Si O O O O O O O O O Si O Si Si Si Si O Si O O O O O Si Si O O O O O O Si O O O O O O Hf O O O O O Hf O O Hf O Hf O O Hf O O O Hf Hf O Hf Hf O O Hf O O O O Hf Hf O Hf Hf Hf O O O O Hf O O O O O O O Hf O Hf Hf O O Hf O O O O Hf Hf Hf O Hf O O O O O Ho Ho O U Ho U O O O Ho O O Ho O O O Ho O O O", "tags": "10011110111001011101001010100101101010011100011111101000111000010011101011221221211222222111112112122221121222212121111222111111212221212121112211111111111111111111111", "positions_angstrom": [[7.712, 2.397, 11.576], [10.06, 7.42, 6.516], [2.42, 7.739, 7.655], [3.511, 8.388, 10.114], [8.123, 2.47, 14.631], [0.802, 3.494, 9.744], [4.786, 4.758, 12.663], [6.4, 3.985, 7.063], [5.672, 10.24, 10.863], [0.101, 8.944, 11.498], [1.749, 2.455, 16.075], [7.18, 6.887, 6.21], [9.618, 8.591, 7.568], [5.534, 5.795, 15.482], [2.889, 2.609, 8.579], [6.472, 0.043, 13.54], [0.891, 3.547, 11.39], [7.784, 4.694, 9.771], [6.654, 5.325, 6.12], [10.486, 4.821, 11.92], [2.307, 5.9, 5.859], [6.117, 7.909, 5.48], [5.367, 4.136, 11.258], [0.992, 3.598, 7.053], [4.183, 4.089, 10.203], [8.722, 7.001, 5.651], [10.141, 7.441, 11.333], [6.251, 1.048, 8.627], [8.091, 9.01, 7.933], [6.107, 2.752, 11.606], [3.432, 8.661, 8.505], [9.778, 9.701, 12.674], [1.676, 8.902, 12.049], [0.709, 1.144, 8.5], [6.436, 5.158, 10.595], [4.889, 4.062, 7.632], [9.429, 6.005, 11.51], [2.571, 5.163, 8.334], [4.986, 8.916, 6.105], [3.13, 6.72, 12.414], [1.533, 0.109, 9.441], [6.538, 8.303, 12.517], [0.806, 8.001, 5.612], [0.138, 6.085, 7.277], [6.625, 2.439, 6.482], [4.075, 9.526, 12.544], [7.904, 0.981, 10.857], [8.288, 5.908, 12.614], [8.926, 1.033, 14.999], [8.882, 5.833, 9.963], [3.159, 5.177, 12.859], [2.778, 10.134, 8.498], [5.721, 9.699, 12.421], [1.266, 2.675, 8.388], [3.678, 4.028, 8.699], [6.469, 0.862, 7.002], [2.33, 4.067, 12.038], [3.062, 9.434, 11.301], [8.391, 2.492, 13.012], [7.447, 4.266, 8.262], [7.717, 10.283, 6.946], [4.834, 8.659, 7.711], [3.55, 8.438, 5.418], [6.867, 0.207, 9.906], [1.484, 5.181, 7.108], [7.299, 7.582, 7.696], [0.528, 2.11, 11.964], [7.755, 9.444, 9.425], [8.848, 3.839, 15.207], [5.354, 0.035, 6.077], [2.498, 0.374, 10.766], [2.321, 7.546, 6.04], [4.684, 9.762, 18.951], [2.121, 2.541, 18.602], [3.228, 4.134, 24.189], [5.673, 7.628, 24.237], [9.788, 4.597, 19.245], [5.993, 5.876, 22.425], [7.11, 0.628, 22.705], [10.022, 6.136, 16.659], [3.272, 5.873, 22.228], [0.516, 7.057, 13.95], [2.048, 9.055, 18.172], [8.527, 9.376, 22.228], [7.11, 4.127, 22.711], [8.481, 7.628, 24.186], [3.227, 0.629, 24.18], [1.861, 7.625, 22.706], [5.668, 0.624, 24.23], [1.098, 4.252, 18.666], [5.134, 2.239, 18.866], [2.216, 5.909, 18.427], [8.604, 9.326, 20.092], [7.317, 4.362, 20.531], [8.474, 0.63, 24.181], [7.861, 1.324, 17.636], [0.36, 7.789, 17.565], [9.775, 5.876, 23.814], [9.731, 7.573, 19.305], [1.862, 4.127, 22.711], [4.526, 9.374, 23.808], [5.992, 2.378, 22.422], [0.747, 9.377, 22.427], [6.015, 4.227, 19.093], [6.589, 3.815, 17.227], [5.672, 4.123, 24.24], [1.861, 9.846, 14.728], [8.52, 2.381, 22.228], [4.524, 5.874, 23.816], [1.858, 0.628, 22.709], [3.271, 2.384, 22.23], [8.628, 5.924, 20.079], [7.113, 7.626, 22.71], [3.333, 2.452, 20.098], [0.742, 5.875, 22.419], [7.316, 9.166, 18.45], [7.254, 0.363, 20.474], [7.323, 7.638, 20.574], [6.357, 0.514, 18.65], [8.479, 4.134, 24.186], [3.274, 9.374, 22.224], [0.741, 2.376, 22.419], [2.494, 0.615, 20.555], [1.999, 7.554, 20.612], [1.988, 4.199, 20.542], [9.787, 9.085, 16.467], [9.572, 0.442, 17.228], [6.534, 2.532, 14.887], [9.774, 9.375, 23.816], [3.353, 5.966, 20.182], [0.423, 7.624, 24.236], [0.417, 0.628, 24.238], [4.523, 2.376, 23.815], [4.849, 5.879, 18.625], [0.422, 4.124, 24.236], [4.464, 4.182, 20.387], [3.23, 7.627, 24.179], [3.007, 9.239, 20.012], [9.772, 2.377, 23.813], [5.879, 7.76, 18.923], [5.394, 0.5, 16.738], [5.267, 2.454, 16.394], [5.997, 9.375, 22.417], [8.52, 5.878, 22.228], [7.309, 6.114, 18.485], [2.713, 5.336, 14.438], [3.99, 4.146, 16.816], [0.352, 4.923, 14.916], [7.844, 5.578, 16.406], [9.924, -0.156, 19.061], [2.223, 7.876, 14.114], [0.44, 0.945, 13.741], [3.876, 6.056, 16.578], [0.716, 1.319, 16.604], [8.393, 3.419, 10.543], [1.308, 3.947, 16.648], [6.429, 6.446, 13.448], [4.709, 7.874, 17.156], [7.642, 7.315, 14.988], [3.528, 9.826, 16.605], [0.351, 9.643, 10.039], [4.491, 7.675, 20.335], [1.228, 2.778, 14.546], [8.116, 9.261, 14.197], [2.002, 7.22, 16.234], [3.991, 8.175, 14.801], [3.246, 1.798, 16.052]]}, "notes_on_the_results": {"known_limit": "Where our DFT code holds a lanthanide's 4f shell in the core, it uses pslibrary's PAW files with an added f projector. That projector was set by agreement with VASP, so a repeat in VASP isn't wholly independent. "}, "run_times": ["melt and quench of 2 cells with the learned potential PET-MAD, 64 runs (167 atoms): 2,405 to 5,706 s each on 4 vCPUs (AMD EPYC, Intel Xeon).", "r²SCAN relaxation in our DFT code, 128 runs (167 atoms): 357 to 2,439 s each on 16 vCPUs (AMD EPYC, Intel Xeon).", "HSE06 single point in our DFT code, 4 runs (167 atoms): 671 to 1,507 s each on 16 vCPUs (AMD EPYC, Intel Xeon)."]}